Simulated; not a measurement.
{"formula": "Cu2C5NH4SBr", "space_group": "Pc", "property": "band gap under pressure", "method": {"name": "r²SCAN, from cells of slightly less and more volume with the shape and atoms relaxed, at 0 K", "program": "dft", "known_error": "In our tests of r²SCAN on nine mostly stiff crystals without moments, the gap's dE/d ln V was on average 1.0 eV from the measured one and its dE/dP 7 meV per GPa, though a soft crystal's error per GPa can be many times that."}, "notes": ["The remaining notes are on the crystal's structure and ground state.", "r²SCAN binds monovalent Cu in halides too weakly against divalent Cu and the metal, by 0.3 to 0.5 eV for each Cu atom in our tests against measurement. So it makes the real CuCl, CuBr and CuI unstable, and halides with less Cu too stable.", "r²SCAN puts Cu's and Ag's filled d levels too high, so such a compound's gap is typically 0.6 to 1.1 eV too narrow, and can close."], "caution": "Some of these results are doubtful; see the notes after them.", "values": {"gap_slope_with_pressure_meV_per_GPa": 44.8, "gap_slope_with_log_volume_eV": -1.0, "least_direct_gap_slope_with_log_volume_eV": 0.36, "hydrostatic_bulk_modulus_GPa": 22.3}, "structure": {"cell": {"a": 3.937, "b": 7.891, "c": 11.72, "beta": 94.22}, "sites": [["N", "2a", 0, 0.2384, 0], ["H", "2a", 0.173, 0.3768, 0.3935], ["H", "2a", 0.2015, 0.315, 0.8509], ["H", "2a", 0.7372, 0.4905, 0.2074], ["H", "2a", 0.7903, 0.1913, 0.1537], ["Cu", "2a", 0.0133, 0.0076, 0.4692], ["Cu", "2a", 0.4612, 0.1301, 0.6661], ["C", "2a", 0.084, 0.4689, 0.453], ["C", "2a", 0.1012, 0.3596, 0.9293], ["C", "2a", 0.8431, 0.4577, 0.1276], ["C", "2a", 0.8717, 0.2898, 0.0976], ["C", "2a", 0.9552, 0.417, 0.5552], ["S", "2a", 0.946, 0.2024, 0.5991], ["Br", "2a", 0.4595, 0.0547, 0.328]], "relaxed_in": "r²SCAN", "starting_structure": "a measured one from the Crystallography Open Database"}, "ground_state": {"method": "r²SCAN", "program": "dft", "energy_above_hull_meV_per_atom": 233, "band_gap_eV": 1.64, "magnetic_order": "none"}, "notes_on_the_results": {"notes": ["With 2% less and more volume (steps of 0.02 in ln V), and the shape and atoms relaxed, the pressure changes by +0.47 and −0.42 GPa, which is a bulk modulus of 22.3 GPa. Each 1% of volume changes a by 0.22%, b by 0.10% and c by 0.65%, and the angles too.", "The r²SCAN gap changes by +21 meV when squeezed and by −19 meV when stretched, so dE/d ln V is −1.00 eV and dE/dP is 44.8 meV per GPa.", "The least direct gap changes by −8 meV when squeezed and by +6 meV when stretched, so its dE/d ln V is 0.36 eV and its dE/dP is −16.0 meV per GPa.", "A slope of under 1 eV in the volume is within the method's error, so even its sign is unsure."]}, "run_times": {"this_property": ["r²SCAN relaxation in a fixed cell, 7 runs (28 atoms, 120 k-points): from 32 s (3 steps) to 71 s (7 steps) on 16 vCPUs, summing to 5.8 min.", "r²SCAN single point with band energies, 3 runs (28 atoms, 24 k-points, bands at 38 k-points): 13 to 15 s each on 16 vCPUs (AMD EPYC), summing to 41 s.", "Together these used 1.7 vCPU-hours."]}}